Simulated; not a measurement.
{"formula": "Li3Sr2NbN4", "space_group": "Pnnm", "property": "refractive index and optical absorption", "method": {"name": "r²SCAN by independent particles, moved to HSE06's gap, without excitons, local fields, phonons or spin–orbit coupling", "program": "dft", "known_error": "In our tests on 54 crystals with direct gaps over 1.2 eV, it missed the refractive index measured below the gap by 3% on average, while Abbe numbers were about a quarter too high, and absorption near the edge was often only half the measured."}, "notes": ["The onsets share the error of HSE06's gap. In our tests on 150 semiconductors to which it gave 1 to 4 eV, HSE06 missed the measured gap by 0.3 eV on average, and was up to about 1 eV too narrow in ionic ones.", "Coordinates of k are in the reciprocal axes of the conventional cell.", "The remaining notes are on the crystal's structure and ground state.", "The gap in r²SCAN is typically 20 to 30% too narrow, by our tests."], "structure": {"cell": {"a": 8.688, "b": 8.96, "c": 6.982}, "sites": [["Li", "4g", 0.2036, 0.4208, 0], ["Li", "8h", 0.0198, 0.3658, 0.2397], ["Sr", "4e", 0, 0, 0.2602], ["Sr", "4g", 0.2403, 0.7518, 0], ["Nb", "4g", 0.2864, 0.1368, 0], ["N", "4g", 0.0743, 0.2211, 0], ["N", "4g", 0.4538, 0.2822, 0], ["N", "8h", 0.1975, 0.5189, 0.2649]], "relaxed_in": "r²SCAN", "starting_structure": "a calculated one from the Materials Project"}, "values": {"refractive_index_at_long_wavelengths": 2.3, "electronic_permittivity": 5.29, "refractive_index_at_589_nm": 2.42, "refractive_index_at_589_nm_by_polarisation": {"along a": 2.43, "along b": 2.36, "along c": 2.46}, "birefringence_at_long_wavelengths": 0.071, "birefringence_at_589_nm": 0.096, "abbe_number": 15, "onset_of_direct_absorption_at_1_per_μm_eV": 3.22, "onset_above_band_gap_eV": 0.08, "onset_of_direct_absorption_at_10_per_μm_eV": 3.81, "direct_absorption_at_589_nm_per_μm": 0, "efficiency_of_an_ideal_solar_cell_0.5_μm_thick_by_direct_absorption_percent": 2.6}, "ground_state": {"method": "r²SCAN", "program": "dft", "energy_above_hull_meV_per_atom": 0, "magnetic_order": "none"}, "notes_on_the_results": {"notes": ["Every transition is moved up by 0.61 eV, which makes the least direct gap 3.14 eV, as in HSE06. That is also its band gap.", "The transition across r²SCAN's least direct gap, at a point near k = (0.37, 0, 0), is weak: its Kane energy 2|p|²/m is 0.37 eV, as a mean over polarisations (0.00 along a, 0.00 along b and 1.1 along c). The first transition at that point whose mean Kane energy is 1 eV or more lies 0.56 eV higher.", "Some polarisation reaches 1 per μm at 3.15 eV, and at 3.70 eV all of them do, a spread of 0.55 eV. By axis, it is first reached at 3.70 eV along a, 3.60 eV along b and 3.15 eV along c.", "Up to 10 eV, the mean ε₂, smoothed, has a peak of 7.7 at 6.1 eV.", "Sunlight (AM1.5G) offers 1.2 mA/cm² above the band gap of 3.14 eV, of which a film 500 nm thick on a mirror, with no reflection at its front, absorbs 1.0. With only the radiative loss of a perfect absorber with that gap, a film's efficiency would be 2.6%."]}, "run_times": {"this_property": ["HSE06 single point with band energies (40 atoms, 16 k-points, bands at 2 k-points): 37 s on 32 vCPUs (AMD EPYC).", "r²SCAN single point with independent-particle optics (40 atoms, 36 k-points, 177 empty bands): 12 min on 4 vCPUs (AMD EPYC).", "r²SCAN single point with independent-particle optics (40 atoms, 36 k-points, 1 k-point for the optics, 122 empty bands): 28 s on 16 vCPUs (AMD EPYC).", "Together these used 77 vCPU-minutes."]}}